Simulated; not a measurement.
{"formula": "C8H6Cl3NO", "space_group": "Pc", "property": "Bader charges", "method": {"name": "r²SCAN+rVV10, with Bader's analysis of the density", "program": "our DFT code", "known_error": "In our tests on over 100 crystals, our DFT code's and VASP's mean charges of an element differed by 0.01 e in the median, and by about 0.3 e at most, in perchlorates, where our DFT code's match a calculation with all the electrons."}, "notes": ["Sites are numbered by element in the order of the structure's list, and are given only where an element's atoms differ by 0.05 e or more.", "A Bader charge is not an oxidation state: in a salt it's usually smaller, and in an alloy it also counts how the atoms share the space.", "Our own script averages the atoms' charges, and gives any maximum of the density on a bond between two like atoms of a non-metal or metalloid to those atoms.", "The remaining notes are on the crystal's structure and ground state.", "In a crystal of molecules, the gap in r²SCAN+rVV10 was typically 35 to 45% narrower than by G₀W₀ in our tests."], "values": {"mean_charges_e": {"C": 0.29, "H": 0.15, "O": -1.25, "N": -1.34, "Cl": -0.22}, "charges_of_unlike_sites_e": {"C1": 1.5, "C2": -0.06, "C3": 0.07, "C4": 0.08, "C5": 0.1, "C6": 0.05, "C7": 0.11, "C8": 0.47, "H1": 0.06, "H2": 0.07, "H3": 0.12, "H4": 0.11, "H5": 0.05, "H6": 0.51}, "mean_basin_volumes_Å3": {"C": 8.8, "H": 5.2, "O": 17.7, "N": 14.1, "Cl": 28.0}}, "structure": {"cell": {"a": 3.723, "b": 12.54, "c": 9.565, "beta": 102.02}, "sites": [["C", "2a", 0, 0.0062, 0], ["C", "2a", -0.0392, 0.111, 0.0711], ["C", "2a", 0.1827, 0.3713, 0.5808], ["C", "2a", 0.1885, 0.2659, 0.6249], ["C", "2a", 0.7941, 0.321, 0.3567], ["C", "2a", 0.7975, 0.2161, 0.4027], ["C", "2a", 0.9852, 0.3993, 0.4463], ["C", "2a", 0.996, 0.1865, 0.5373], ["H", "2a", 0.0683, 0.1749, 0.0147], ["H", "2a", 0.0909, 0.1105, 0.1841], ["H", "2a", 0.3341, 0.4313, 0.6503], ["H", "2a", 0.6406, 0.1565, 0.3347], ["H", "2a", 0.6688, 0.1262, 0.0644], ["H", "2a", 1.0119, 0.0683, 0.6917], ["O", "2a", 0.0295, 0.0008, 0.3747], ["N", "2a", 0.995, 0.0811, 0.585], ["Cl", "2a", 0.4445, 0.2325, 0.7913], ["Cl", "2a", 0.5464, 0.3532, 0.1889], ["Cl", "2a", 0.9791, 0.4694, 0.8935]], "relaxed_in": "r²SCAN+rVV10", "starting_structure": "a measured one from the Crystallography Open Database"}, "ground_state": {"method": "r²SCAN+rVV10", "program": "our DFT code", "energy_above_hull_meV_per_atom": 240, "magnetic_order": "none"}, "notes_on_the_results": {"notes": ["The remaining notes are on the crystal's structure and ground state.", "Its volume ends 7% smaller than in the measured structure from which it began. The calculation leaves out thermal and zero-point expansion."]}, "run_times": {"this_property": ["Our DFT code, r²SCAN+rVV10 single point with Bader charges (38 atoms, 96 k-points): 23 s on 16 vCPUs (AMD EPYC)."]}}